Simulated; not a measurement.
{"material": "amorphous SiO₂/largely crystalline HfO₂ with an oxide layer of 75% Ge and 25% Pa", "family": "dipole layers between amorphous silica and largely crystalline hafnia", "design": {"dopant": "Pa", "codopant": "Ge", "share": 75}, "added_cations_1e14_per_cm2": {"Ge": 5.44, "Pa": 1.81}, "method": "Learned potentials made this structure. NEP89 quenched the two films, and PET-MAD relaxed them, and then, with every mass set to 25 u, melted the middle of the stack at 5000 K, held it at 3200 K for 4.5 ps, cooled it to 1400 K in 9 ps and then to 100 K, and relaxed it. r²SCAN at 500 eV (PAW, Γ point, dipole correction) then relaxed it for up to 12 steps, towards 0.12 eV/Å. Atoms tagged 0 stayed where the potentials put them, and those tagged 2 moved as one body. The undoped stacks' and crystalline oxides' values were calculated beforehand in the DFT code, with the same PAW files. A threshold shift is the vacuum step of a blank, which is the same stack with a layer of HfO₂, less this stack's.", "check_against_measurements": "This method missed its check: for six elements, differences between mean shifts were 0.32 V off, where 0.25 was allowed and predicting no change gives 0.44. That supports a large change's direction, and not its size. The other quantities are unchecked. No measured shift was compared for Ge. No measured shift was compared for Pa.", "limits": "There is no silicon channel, gate metal or fixed charge, and the layer was put at the interface by hand. The potentials have no explicit long-range electrostatics. PET-MAD's energies favour large dipoles more than r²SCAN's do, so it probably exaggerates differences between layers. The slab's free faces can set its gap. The melt's height is fixed by an assumed volume for each oxide, which the added thickness mostly repeats.", "note": "This is one small glass. Its step scatters from glass to glass by 0.6 to 1.2 V, depending on the layer, so only the mean of many is a prediction. A state's shares are as the DFT code divides it among the atoms, and another division would give other shares.", "zero_of_the_shifts": "The blank only adds HfO₂ to HfO₂, which should shift nothing, yet its vacuum step lies 0.26 ± 0.05 V from that of the stack with no layer, for an unknown cause. So the zero of these shifts is unsure by about that much, and those from the blank were mostly more negative than the measured ones. This layer's mean shift is negative from the blank and positive from the stack with no layer, so the calculation doesn't show which way it moves a threshold.", "threshold_shift_of_all_cells_V": {"mean": -0.126, "standard_error": 0.066, "cells": 125, "mean_from_the_stack_with_no_layer": 0.135}, "r2SCAN": {"vacuum_step_hafnia_less_silica_eV": -2.429, "slab_gap_eV": 1.359, "highest_filled_state_shares": {"Si": 0.06, "O": 0.94, "Hf": 0.0, "Ge": 0.0, "Pa": 0.0}, "lowest_empty_state_shares": {"Si": 0.0, "O": 0.13, "Hf": 0.03, "Ge": 0.0, "Pa": 0.84}, "threshold_shift_V": 0.645, "largest_force_left_eV_per_angstrom": 0.085, "dopants": {"Ge": {"effective_coordination_number": 3.99, "oxygen_bond_angstrom": 1.751, "share_of_its_oxygens_on_Si": 0.61, "share_of_its_oxygens_on_Hf": 0.35}, "Pa": {"effective_coordination_number": 5.95, "oxygen_bond_angstrom": 2.197, "share_of_its_oxygens_on_Si": 0.17, "share_of_its_oxygens_on_Hf": 0.83}}, "Si_O_Si_bridges": 40, "oxygens_on_one_Si": 16, "O_O_bonds": 0}, "structure_from_the_learned_potentials": {"cell_angstrom": [10.5, 10.5, 30.0], "elements": "Si Si Si O O Si O Si O O O O O Si O Si O Si O O O Si O O Si O O O O O Si Si Si O Si Si O Si O O O O Si O Si O O O O O Si Si O O O Si Si O O O Si O O Si O O O O O O O O O O Hf O Hf Hf Hf O O Hf O O O O O O Hf Hf O Hf Hf O O Hf Hf O O Hf Hf Hf O O O Hf O Hf O Hf Hf O O O O O Hf O O Hf O O O O O O O O O O Hf O O O O O Hf O O Hf O O O Hf O O O O Ge Ge Pa O O Ge Ge Ge O O O O O O O O O Pa O Ge O", "tags": "0111111110000101010111011111001000110011111001111100000000010000100101112111222211211221122121221212212121112212111211221111212112112221212222211111111111111111111111111", "positions_angstrom": [[6.223, 4.49, 6.846], [6.104, 4.388, 10.028], [8.706, 3.805, 11.949], [3.392, 2.048, 12.62], [1.599, 4.148, 16.109], [0.975, 5.108, 11.384], [0.888, 4.976, 9.761], [0.203, 7.752, 12.563], [1.059, 6.673, 11.729], [4.187, 0.811, 6.196], [7.568, 8.087, 6.298], [6.368, 3.982, 8.374], [7.666, 4.291, 6.099], [6.242, 7.446, 15.101], [9.73, 7.758, 7.779], [3.764, 0.567, 11.986], [4.166, 2.169, 8.39], [6.528, 0.069, 12.71], [9.373, 4.705, 8.033], [7.417, 9.326, 13.39], [4.917, 10.37, 12.913], [0.09, 10.351, 16.201], [4.89, 8.663, 6.651], [1.107, 8.059, 13.845], [7.622, 7.785, 12.677], [5.599, 5.902, 10.09], [9.163, 7.393, 12.977], [7.06, 0.015, 11.183], [3.679, 10.112, 8.49], [10.27, 10.38, 7.506], [7.416, 0.079, 9.585], [9.988, 9.17, 8.52], [6.169, 7.696, 7.107], [6.127, 0.39, 8.671], [5.892, 7.501, 10.226], [3.741, 3.602, 12.161], [9.416, 6.224, 5.749], [9.2, 7.764, 6.244], [9.705, 3.261, 10.289], [2.315, 4.29, 11.796], [2.888, 6.974, 15.876], [8.99, 2.148, 12.227], [1.166, 9.822, 10.637], [8.571, 9.499, 9.197], [10.389, 3.931, 9.046], [7.309, 7.611, 11.14], [8.28, 1.438, 9.465], [7.49, 4.179, 10.881], [0.13, 9.071, 11.633], [4.791, 8.442, 10.796], [9.216, 4.729, 6.403], [3.746, 9.859, 6.869], [6.428, 7.874, 8.73], [5.076, 3.48, 6.241], [2.205, 9.547, 6.329], [0.645, 10.102, 6.173], [0.906, 2.618, 6.504], [0.977, 9.071, 9.14], [0.717, 1.18, 5.701], [4.891, 3.672, 10.99], [3.995, 2.358, 6.77], [5.842, 6.102, 6.808], [2.51, 2.918, 6.378], [4.596, 0.791, 9.152], [4.567, 1.026, 10.688], [0.59, 2.769, 8.124], [10.373, 3.712, 5.827], [2.52, 10.141, 11.489], [10.183, 8.895, 5.478], [5.199, 8.536, 15.786], [6.93, 1.318, 13.616], [4.172, 4.451, 13.542], [9.733, 4.644, 22.7], [3.706, 9.232, 17.894], [9.681, 4.848, 20.163], [6.383, 8.289, 18.461], [0.984, 0.508, 22.993], [6.233, 8.417, 24.09], [2.729, 3.17, 24.092], [6.233, 9.891, 22.701], [5.318, 6.013, 18.57], [9.734, 1.543, 20.342], [6.232, 1.918, 22.507], [6.083, 3.224, 15.251], [4.41, 0.515, 20.893], [4.481, 1.874, 24.465], [0.983, 1.879, 24.465], [4.372, 3.112, 20.473], [2.45, 2.534, 20.386], [9.733, 3.172, 24.092], [2.734, 9.894, 22.706], [10.089, 8.023, 20.512], [6.23, 3.169, 24.092], [10.01, 4.293, 18.14], [0.983, 7.127, 24.466], [9.736, 8.421, 24.094], [5.114, 10.374, 16.902], [2.733, 1.921, 22.507], [9.853, 9.866, 19.747], [4.483, 0.507, 22.992], [4.48, 5.755, 22.985], [8.399, 3.149, 17.68], [6.236, 7.167, 22.503], [0.613, 1.282, 16.683], [7.979, 1.874, 24.463], [1.036, 5.455, 17.507], [7.365, 4.811, 17.212], [2.838, 6.776, 20.433], [7.984, 7.124, 24.459], [0.982, 5.76, 22.989], [5.886, 1.896, 20.304], [0.979, 4.321, 24.519], [8.508, 3.224, 19.965], [4.56, 5.889, 20.952], [2.574, 6.547, 18.426], [4.481, 4.315, 24.513], [4.179, 7.329, 17.335], [1.638, 8.519, 20.312], [9.739, 1.923, 22.508], [2.734, 8.419, 24.092], [0.975, 5.904, 20.926], [4.311, 4.216, 16.749], [6.46, 7.032, 13.555], [0.505, 3.228, 20.527], [7.981, 4.316, 24.514], [7.913, 5.788, 20.827], [9.735, 9.893, 22.705], [8.808, 1.268, 18.45], [5.871, 0.48, 18.702], [6.232, 4.641, 22.7], [3.08, 9.881, 19.839], [7.82, 0.77, 20.855], [4.484, 7.122, 24.459], [2.732, 7.17, 22.505], [9.744, 7.173, 22.506], [9.69, 10.3, 14.779], [7.982, 5.756, 22.988], [2.813, 1.206, 18.81], [2.73, 4.643, 22.703], [7.983, 0.505, 22.992], [4.485, 9.564, 24.517], [7.981, 9.565, 24.518], [0.985, 9.569, 24.522], [6.233, 7.111, 20.277], [10.087, 4.688, 12.152], [6.283, 2.98, 18.542], [8.597, 2.51, 15.8], [0.521, 0.811, 10.436], [4.96, 4.495, 15.064], [5.78, 4.498, 17.833], [7.852, 9.807, 18.811], [4.306, 8.261, 20.223], [0.218, 6.744, 16.271], [1.382, 7.77, 15.509], [8.259, 9.53, 15.48], [9.51, 1.569, 10.666], [7.727, 7.859, 15.632], [5.473, 6.118, 15.69], [7.942, 4.064, 13.4], [7.025, 10.5, 16.253], [1.403, 9.402, 16.161], [3.973, 1.225, 16.123], [9.981, 6.692, 19.109], [7.94, 8.356, 20.487], [1.24, 0.778, 20.834], [2.452, 2.471, 16.981], [9.384, 9.514, 17.013], [7.558, 2.726, 14.435], [2.215, 3.777, 18.658]]}, "structure_after_r2SCAN": {"cell_angstrom": [10.5, 10.5, 30.0], "elements": "Si Si Si O O Si O Si O O O O O Si O Si O Si O O O Si O O Si O O O O O Si Si Si O Si Si O Si O O O O Si O Si O O O O O Si Si O O O Si Si O O O Si O O Si O O O O O O O O O O Hf O Hf Hf Hf O O Hf O O O O O O Hf Hf O Hf Hf O O Hf Hf O O Hf Hf Hf O O O Hf O Hf O Hf Hf O O O O O Hf O O Hf O O O O O O O O O O Hf O O O O O Hf O O Hf O O O Hf O O O O Ge Ge Pa O O Ge Ge Ge O O O O O O O O O Pa O Ge O", "tags": "0111111110000101010111011111001000110011111001111100000000010000100101112111222211211221122121221212212121112212111211221111212112112221212222211111111111111111111111111", "positions_angstrom": [[6.223, 4.49, 6.846], [6.07, 4.365, 10.011], [8.673, 3.773, 11.948], [3.313, 1.967, 12.529], [1.341, 3.621, 16.155], [0.936, 5.076, 11.38], [0.865, 4.986, 9.758], [0.17, 7.679, 12.589], [1.042, 6.635, 11.728], [4.187, 0.811, 6.196], [7.568, 8.087, 6.298], [6.368, 3.982, 8.374], [7.666, 4.291, 6.099], [6.135, 7.026, 15.025], [9.73, 7.758, 7.779], [3.743, 0.485, 11.959], [4.166, 2.169, 8.39], [6.459, -0.181, 12.662], [9.373, 4.705, 8.033], [7.248, 9.024, 13.394], [4.852, 10.324, 12.952], [-0.1, 9.835, 16.242], [4.89, 8.663, 6.651], [1.065, 7.902, 13.899], [7.576, 7.514, 12.649], [5.549, 5.872, 10.057], [9.142, 7.285, 13.013], [7.059, -0.17, 11.173], [3.679, 10.112, 8.49], [10.27, 10.38, 7.506], [7.397, 0.041, 9.595], [9.988, 9.17, 8.52], [6.169, 7.696, 7.107], [6.127, 0.39, 8.671], [5.948, 7.444, 10.237], [3.68, 3.517, 12.083], [9.416, 6.224, 5.749], [9.2, 7.764, 6.244], [9.697, 3.238, 10.279], [2.253, 4.222, 11.776], [2.87, 6.601, 15.768], [9.013, 2.129, 12.238], [1.139, 9.767, 10.657], [8.571, 9.499, 9.197], [10.389, 3.931, 9.046], [7.412, 7.37, 11.087], [8.225, 1.426, 9.544], [7.442, 4.147, 10.9], [0.124, 9.018, 11.683], [4.998, 8.415, 10.979], [9.216, 4.729, 6.403], [3.746, 9.859, 6.869], [6.428, 7.874, 8.73], [5.076, 3.48, 6.241], [2.205, 9.547, 6.329], [0.645, 10.102, 6.173], [0.906, 2.618, 6.504], [0.977, 9.071, 9.14], [0.717, 1.18, 5.701], [4.838, 3.621, 10.929], [3.995, 2.358, 6.77], [5.842, 6.102, 6.808], [2.51, 2.918, 6.378], [4.596, 0.791, 9.152], [4.596, 0.954, 10.696], [0.59, 2.769, 8.124], [10.373, 3.712, 5.827], [2.524, 10.043, 11.458], [10.183, 8.895, 5.478], [5.063, 8.098, 15.685], [7.07, 0.999, 13.536], [4.13, 4.3, 13.481], [9.466, 3.908, 22.605], [3.526, 8.707, 17.812], [9.414, 4.105, 20.099], [6.073, 7.596, 18.335], [0.717, -0.227, 22.898], [5.966, 7.682, 23.994], [2.462, 2.435, 23.997], [5.966, 9.156, 22.605], [5.076, 5.324, 18.542], [9.488, 0.828, 20.251], [5.965, 1.183, 22.412], [5.997, 2.814, 15.063], [4.145, -0.199, 20.785], [4.214, 1.139, 24.37], [0.715, 1.144, 24.37], [4.152, 2.392, 20.465], [2.219, 1.858, 20.34], [9.465, 2.437, 23.997], [2.467, 9.158, 22.611], [9.841, 7.303, 20.413], [5.962, 2.434, 23.996], [9.776, 3.591, 18.115], [0.716, 6.392, 24.37], [9.468, 7.686, 23.999], [4.906, 9.875, 16.779], [2.466, 1.186, 22.411], [9.593, 9.15, 19.652], [4.215, -0.228, 22.896], [4.213, 5.02, 22.89], [8.195, 2.481, 17.58], [5.968, 6.432, 22.408], [0.407, 0.777, 16.732], [7.711, 1.139, 24.368], [0.715, 4.962, 17.504], [7.187, 4.191, 17.261], [2.574, 6.081, 20.313], [7.716, 6.389, 24.364], [0.715, 5.025, 22.894], [5.665, 1.211, 20.211], [0.711, 3.586, 24.423], [8.21, 2.515, 19.978], [4.285, 5.2, 20.871], [2.37, 5.966, 18.285], [4.214, 3.58, 24.418], [4.087, 6.808, 17.324], [1.365, 7.82, 20.224], [9.471, 1.188, 22.413], [2.466, 7.684, 23.997], [0.706, 5.201, 20.832], [4.157, 3.7, 16.598], [6.428, 6.67, 13.473], [0.246, 2.505, 20.464], [7.714, 3.581, 24.419], [7.664, 5.1, 20.735], [9.468, 9.158, 22.61], [8.586, 0.639, 18.393], [5.701, -0.204, 18.639], [5.964, 3.906, 22.605], [2.795, 9.233, 19.715], [7.564, 0.006, 20.743], [4.217, 6.387, 24.363], [2.464, 6.435, 22.41], [9.476, 6.438, 22.411], [9.577, 9.859, 14.781], [7.714, 5.02, 22.892], [2.563, 0.614, 18.734], [2.462, 3.908, 22.608], [7.715, -0.23, 22.897], [4.218, 8.829, 24.422], [7.714, 8.83, 24.422], [0.718, 8.834, 24.427], [5.965, 6.413, 20.173], [10.038, 4.677, 12.155], [5.988, 2.292, 18.425], [8.535, 2.132, 15.682], [0.509, 0.767, 10.48], [4.898, 4.114, 14.988], [5.568, 3.851, 17.757], [7.61, 9.127, 18.719], [4.015, 7.558, 20.075], [0.16, 6.234, 16.15], [1.331, 7.337, 15.496], [8.066, 9.156, 15.364], [9.511, 1.55, 10.674], [7.591, 7.471, 15.59], [5.447, 5.684, 15.676], [7.9, 3.93, 13.422], [6.836, 10.091, 16.201], [1.196, 8.876, 16.341], [3.775, 0.779, 16.1], [9.793, 5.988, 18.973], [7.686, 7.65, 20.336], [1.008, 0.057, 20.728], [2.232, 1.975, 16.958], [9.139, 9.026, 16.975], [7.555, 2.47, 14.299], [2.042, 3.197, 18.678]]}, "run_times": ["melt and quench of 2 cells with the learned potential PET-MAD, 64 runs (169 atoms): 3,075 to 6,263 s each on 4 vCPUs (AMD EPYC, Intel Xeon).", "r²SCAN relaxation, 128 runs (169 atoms): 196 to 2,552 s each on 16 vCPUs (AMD EPYC, Intel Xeon).", "HSE06 single point, 4 runs (169 atoms): 433 to 587 s each on 16 vCPUs (AMD EPYC)."]}